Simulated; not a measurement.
{"title": "On HfF₄(-111), one Hf atom takes 3 acac in exchange for the surface's halide", "sort": "ligand exchange", "process": "A model of a step in thermal atomic layer etching. Materials and reagents are varied systematically, so this pair needn't be a known or workable etch.", "surface": "HfF₄(-111). The reacting atom is one of the top Hf atoms, chosen for its low coordination. It starts with 6 F as neighbours, of which 2 F are terminal.", "notation": "Each energy is that of its equation's right side less the left, so it's negative where energy is released. What isn't in square brackets is a gas. acac is acetylacetonate.", "series": [{"series": "On fluorides and fluorinated surfaces, a metal atom takes 3 acac in exchange for the surface's halide", "what_changes": "the surface", "here": "HfF₄(-111)"}, {"series": "On surfaces of HfF₄, a metal atom takes 3 acac in exchange for the surface's halide", "what_changes": "the face or the site", "here": "HfF₄(-111)"}, {"series": "On HfF₄(-111), one Hf atom takes 3 of an anionic ligand in exchange for the surface's halide", "what_changes": "the ligand", "here": "acac"}, {"series": "On HfF₄(-111), one Hf atom takes one acac after another", "what_changes": "their number", "here": 3}], "method": {"slab": "The slab was cut from the crystal, at r²SCAN+rVV10's lattice, as a stoichiometric and nonpolar one whose ending the learned potential PET-MAD chose. Both its sides were relaxed in r²SCAN+rVV10 before its lowest atoms were held. For this record DFT relaxed all but the 69 held atoms of the slab's 195 (Hf₃₉F₁₅₆), in a periodic cell of 12.51 by 15.25 Å at 111° (1.78 nm²) that is 35 Å high.", "dft": "Plane-wave PAW DFT in our DFT code, with a cutoff of 570 eV (around which the plane waves fade out), the Γ point alone, Gaussian smearing of 0.02 eV and a dipole correction. Each gas is one molecule in a box, at the same cutoff. Structures were converged on r²SCAN+rVV10's own forces, to 0.03 eV/Å unless a doubt says otherwise, by our optimiser, in which a learned potential only chooses the next point. Each energy is then a single point with a search for lower electronic states, magnetic ones included. The values in HSE06-D3(BJ), rev-vdW-DF2, RPBE and ωB97M-V are such single points on r²SCAN+rVV10's structures, and not those methods' own minima or saddles. RPBE has no dispersion term, so can put a state that dispersion binds, as it does a large adsorbed molecule, far too high.", "search": "Each changed surface was searched with the potential PET-MAD-S 1.6, learned from r²SCAN without spin, with D3(BJ) added, in 432 to 480 relaxations from random starts, short hot dynamics, ligands placed anew and hops of anions. Only forms in which every ligand is whole and bonded to the reacting atom, and no other metal atom has moved by over 1.6 Å, were counted. Those counts include a deeper search, from new starts and with more moves of anions, for the surface with 2 acac on its Hf atom and 2 F fewer, the surface with 3 acac on its Hf atom and 3 F fewer and the surface without its Hf atom and 4 F. The vacancy was also searched without the limit on moves, which gained 0.1 eV at most. More starts were then made from these states' forms and their relatives' (with other ligands, or more or fewer, on this slab or a like one), and most were first relaxed and ranked with a second learned potential. Such a start led DFT to the given form of [the surface with 3 acac on its Hf atom and 3 F fewer]. This record's counts and times leave out that ranking, and the starts that weren't kept. Molecules' shapes and spins were searched with the learned potential OrbMol-v2. DFT relaxed the lowest one or few of each, and its own lowest is given. A lower form may exist.", "crystal": "The bulk crystal is HfF₄ in the space group C2/c, relaxed in r²SCAN+rVV10, with a 3×3×4 mesh of k-points."}, "known_errors": ["This sort missed our check against the temperatures at which chlorosilanes and TiCl₄ begin to etch fluoride powders, which tests only an order. Over 17 cases, the energy of an atom's whole removal from one flat face in r²SCAN+rVV10 put 28 of 38 like pairs (74%) in the measured order, where the mark was 75% and chance gives 50%. Those cases rest on seven slabs, and no other ligand or sort of surface was tested.", "A search with twice the effort and another seed led DFT to a form of one of the changed surfaces over 0.1 eV lower in 11 of 46 repeated cases (by up to 1.33 eV). Those repeats were made without any deeper search. On halides, slabs with 1.5 to 2.1 times the atoms changed 12 cases' energies by 0.076 eV on average (2.1% of their mean size), and by at most 0.22. VASP, on the same structures and where it found the same total moments, changed 26 cases' energies by 0.035 eV on average (1.3% of their mean size), and by at most 0.18. A finer k-mesh changed 24 cases' energies by 0.007 eV on average (0.2% of their mean size), and by at most 0.08.", "With two or more ligands on the atom, one search alone can miss a far lower form. ", "Molecules and crystals passed our check of the changes between like cases, against measured or tabulated enthalpies, which include the vibrations that these energies lack. r²SCAN+rVV10's mean errors, with their shares of the enthalpies' mean size, were 0.17 eV (5%) for 19 sublimations of halides, 0.10 eV (9%) for 13 gaseous dimers and adducts, 0.31 eV (33%) for 9 gas reactions that each exchange two to four F for Cl (half of it from InF₃ alone) and 0.33 eV (35%) for 4 reactions that form gaseous acetylacetonates. In the first two groups its values mostly lie above the enthalpies. On r²SCAN+rVV10's structures the four shares were 4, 8, 50 and 52% in HSE06-D3(BJ); 11, 10, 39 and 46% in rev-vdW-DF2; 43, 42, 41 and 53% in RPBE; 4, 5, 35 and 24% in ωB97M-V.", "Energies are electronic ones, extrapolated to no smearing, with no zero-point, thermal or entropy terms and no spin–orbit coupling. They hold for this slab and coverage, and the slab's size wasn't varied for this case.", "These are differences between minima. No barrier was calculated, nor any decomposition of the ligands, and each gas is the one written molecule, though some would condense or form larger ones."], "values": [{"quantity": "energy to take up the last ligand from its acid", "definition": "[the surface with 2 acac on its Hf atom and 2 F fewer] + Hacac → [the surface with 3 acac on its Hf atom and 3 F fewer] + HF", "eV": {"r²SCAN+rVV10": 0.23, "HSE06-D3(BJ)": 0.42, "rev-vdW-DF2": 0.52, "RPBE": 2.31, "ωB97M-V": 0.16}, "agreement": "The 4 methods with dispersion agree on the sign, and span 0.36 eV, or 157% of r²SCAN+rVV10's value. RPBE, without dispersion, has the same sign as r²SCAN+rVV10."}, {"quantity": "energy for the atom to leave with its ligands", "definition": "[the surface with 3 acac on its Hf atom and 3 F fewer] → [the surface without its Hf atom and 4 F] + HfF(acac)₃", "eV": {"r²SCAN+rVV10": 3.75, "HSE06-D3(BJ)": 3.5, "rev-vdW-DF2": 2.82, "RPBE": -0.82, "ωB97M-V": 3.75}, "agreement": "The 4 methods with dispersion agree on the sign, and span 0.93 eV, or 25% of r²SCAN+rVV10's value. RPBE, without dispersion, has the opposite sign to r²SCAN+rVV10."}, {"quantity": "energy for the atom to leave as its plain halide", "definition": "[the starting surface] → [the surface without its Hf atom and 4 F] + HfF₄", "eV": {"r²SCAN+rVV10": 2.96, "HSE06-D3(BJ)": 2.79, "rev-vdW-DF2": 2.35, "RPBE": 1.16, "ωB97M-V": 2.95}, "agreement": "The 4 methods with dispersion agree on the sign, and span 0.61 eV, or 21% of r²SCAN+rVV10's value. RPBE, without dispersion, has the same sign as r²SCAN+rVV10."}, {"quantity": "energy of the whole removal from this site", "definition": "[the starting surface] + 3 Hacac → [the surface without its Hf atom and 4 F] + HfF(acac)₃ + 3 HF", "eV": {"r²SCAN+rVV10": 2.65, "HSE06-D3(BJ)": 2.55, "rev-vdW-DF2": 2.36, "RPBE": 2.14, "ωB97M-V": 2.39}, "agreement": "The 4 methods with dispersion agree on the sign, and span 0.29 eV, or 11% of r²SCAN+rVV10's value. RPBE, without dispersion, has the same sign as r²SCAN+rVV10."}, {"quantity": "energy of the whole removal from the bulk crystal", "definition": "[one Hf atom's share of the bulk crystal] + 3 Hacac → HfF(acac)₃ + 3 HF", "eV": {"r²SCAN+rVV10": 2.41, "HSE06-D3(BJ)": 2.14, "rev-vdW-DF2": 1.99, "RPBE": 1.46, "ωB97M-V": 2.21}, "agreement": "The 4 methods with dispersion agree on the sign, and span 0.42 eV, or 17% of r²SCAN+rVV10's value. RPBE, without dispersion, has the same sign as r²SCAN+rVV10."}, {"quantity": "energy to take up the last ligand from another reagent", "definition": "[the surface with 2 acac on its Hf atom and 2 F fewer] + Sn(acac)₂ → [the surface with 3 acac on its Hf atom and 3 F fewer] + SnF(acac)", "eV": {"r²SCAN+rVV10": 0.0, "HSE06-D3(BJ)": 0.19, "rev-vdW-DF2": 0.26, "RPBE": 1.74, "ωB97M-V": 0.01}, "agreement": "The 4 methods with dispersion span 0.26 eV."}, {"quantity": "energy of the whole removal from this site by that reagent", "definition": "[the starting surface] + 3 Sn(acac)₂ → [the surface without its Hf atom and 4 F] + HfF(acac)₃ + 3 SnF(acac)", "eV": {"r²SCAN+rVV10": 1.96, "HSE06-D3(BJ)": 1.87, "rev-vdW-DF2": 1.57, "RPBE": 0.44, "ωB97M-V": 1.95}, "agreement": "The 4 methods with dispersion agree on the sign, and span 0.39 eV, or 20% of r²SCAN+rVV10's value. RPBE, without dispersion, has the same sign as r²SCAN+rVV10."}], "notes": ["In the search for the surface with 3 acac on its Hf atom and 3 F fewer, the learned potential met a form 0.63 eV below the given one, in which a ligand was no longer bonded to the reacting atom, and which DFT didn't calculate. That form was passed over, so the state may be metastable."], "states": {"about": "All of these are r²SCAN+rVV10's, unless a key names another method. An atom's number is its place in the cell, and a bonded neighbour is any atom within about 1.3 times the sum of the covalent radii. A slab's gap and edges are those of the whole thin slab at its k-points, surface states and underside included, so they aren't the material's own. Where a molecule has no bound empty level, its LUMO is a state of its box. The dipole is the whole cell's, and is positive where its positive end is on top. Numbers differ from state to state. Positions are those of the reacting atom, its ligands and their bonded neighbours, or of the atoms around a vacancy, with the vacuum along +z.", "each": [{"state": "the starting surface", "formula": "Hf₃₉F₁₅₆", "bonded_neighbours_Å": {"Hf13": "F174 1.88, F175 1.88, F153 2.07, F76 2.08, F77 2.09, F82 2.13"}, "bonds_that_tie_it_to_the_surface_Å": {"Hf13": [2.07, 2.08, 2.09, 2.13]}, "bader_charges_e": {"Hf13": 2.89}, "gap_eV": {"r²SCAN+rVV10": 6.02, "HSE06-D3(BJ)": 7.61}, "band_edges_from_the_vacuum_eV": {"r²SCAN+rVV10": {"highest_filled": -10.51, "lowest_empty": -4.49}, "HSE06-D3(BJ)": {"highest_filled": -11.7, "lowest_empty": -4.09}}, "dipole_e_Å": -0.11, "positions_Å": "Hf13 6.33 10.29 19.48; F76 5.63 12.05 18.63; F77 7.32 10.35 17.64; F82 4.81 9.64 18.13; F153 6.89 8.31 19.21; F174 7.81 11.00 20.38; F175 5.08 10.06 20.86"}, {"state": "the surface with 2 acac on its Hf atom and 2 F fewer", "formula": "Hf₃₉C₁₀H₁₄O₄F₁₅₄", "other_starts_relaxed_by_dft_lie_higher_by_eV": [0.04, 0.09, 0.22], "bonded_neighbours_Å": {"Hf13": "O214 2.07, O200 2.07, O208 2.08, O194 2.09, F153 2.19, F173 2.20, F77 2.20, F76 2.21"}, "bonds_that_tie_it_to_the_surface_Å": {"Hf13": [2.19, 2.2, 2.2, 2.21]}, "ligands'_bonds_to_metal_atoms_Å": ["acac: O194–Hf13 2.09, O200–Hf13 2.07", "acac: O208–Hf13 2.08, O214–Hf13 2.07"], "rise_from_its_starting_place_Å": 0.14, "bader_charges_e": {"Hf13": 2.86, "O194": -1.24, "O200": -1.24, "O208": -1.24, "O214": -1.23, "sum over the ligands": -1.16}, "gap_eV": {"r²SCAN+rVV10": 3.13, "HSE06-D3(BJ)": 4.04}, "dipole_e_Å": 1.23}, {"state": "the surface with 3 acac on its Hf atom and 3 F fewer", "formula": "Hf₃₉C₁₅H₂₁O₆F₁₅₃", "other_starts_relaxed_by_dft_lie_higher_by_eV": [0.22, 0.26, 0.33, 0.47], "bonded_neighbours_Å": {"Hf13": "O207 2.02, O199 2.06, O193 2.08, O221 2.25, F82 2.07, F77 2.08, F153 2.23, F76 2.56"}, "bonds_that_tie_it_to_the_surface_Å": {"Hf13": [2.07, 2.08, 2.23, 2.56]}, "ligands'_bonds_to_metal_atoms_Å": ["acac: O193–Hf13 2.08, O199–Hf13 2.06", "acac: O207–Hf13 2.02, O213–Hf36 2.04", "acac: O221–Hf13 2.25, O221–Hf36 2.62, O227–Hf36 2.09"], "rise_from_its_starting_place_Å": -0.08, "bader_charges_e": {"Hf13": 2.86, "O193": -1.25, "O199": -1.24, "O207": -1.27, "O213": -1.26, "O221": -1.25, "O227": -1.25, "sum over the ligands": -1.76}, "gap_eV": {"r²SCAN+rVV10": 3.16, "HSE06-D3(BJ)": 3.97}, "band_edges_from_the_vacuum_eV": {"r²SCAN+rVV10": {"highest_filled": -5.84, "lowest_empty": -2.68}, "HSE06-D3(BJ)": {"highest_filled": -6.29, "lowest_empty": -2.32}}, "dipole_e_Å": 2.05, "positions_Å": "Hf13 6.33 9.82 19.40; Hf36 7.51 6.37 18.30; F76 5.62 12.09 18.46; F77 7.30 10.50 17.68; F82 4.79 9.83 18.02; F153 6.68 8.16 17.95; O193 5.32 11.01 20.77; C194 5.55 12.20 21.21; C195 4.35 12.99 21.60; C196 6.82 12.75 21.28; C197 7.94 12.12 20.74; C198 9.29 12.72 20.80; O199 7.87 10.98 20.15; H200 3.59 12.34 22.04; H201 3.93 13.42 20.68; H202 4.59 13.81 22.27; H203 6.95 13.74 21.69; H204 10.04 11.96 21.03; H205 9.36 13.56 21.50; H206 9.53 13.11 19.80; O207 5.04 8.52 20.23; C208 4.27 7.90 21.05; C209 3.16 8.68 21.66; C210 4.45 6.56 21.35; C211 5.36 5.72 20.69; C212 5.47 4.30 21.15; O213 6.07 6.10 19.72; H214 2.50 9.04 20.87; H215 3.57 9.58 22.14; H216 2.59 8.09 22.37; H217 3.79 6.10 22.08; H218 5.54 4.24 22.24; H219 6.33 3.81 20.70; H220 4.57 3.77 20.84; O221 7.69 8.21 20.16; C222 7.95 7.95 21.40; C223 7.74 9.03 22.41; C224 8.41 6.72 21.87; C225 8.66 5.55 21.13; C226 9.00 4.29 21.86; O227 8.57 5.47 19.86; H228 6.77 9.52 22.27; H229 7.80 8.65 23.43; H230 8.51 9.80 22.27; H231 8.57 6.64 22.93; H232 9.42 3.56 21.17; H233 9.69 4.48 22.67; H234 8.08 3.87 22.28"}, {"state": "Hacac", "formula": "C₅H₈O₂", "bonded_neighbours_Å": {"H1": "O8 1.03"}, "bader_charges_e": {"H1": 0.65, "O8": -1.2}}, {"state": "HF", "formula": "HF", "bonded_neighbours_Å": {"H1": "F2 0.92"}, "bader_charges_e": {"H1": 0.72, "F2": -0.72}}, {"state": "the surface without its Hf atom and 4 F", "formula": "Hf₃₈F₁₅₂", "other_starts_relaxed_by_dft_lie_higher_by_eV": [0.0, 0.03, 0.03, 0.12], "bonded_neighbours_Å": {"F170": "Hf32 2.03, Hf9 2.42", "F75": "Hf35 2.17, Hf11 2.18", "Hf9": "8 F at 1.87 to 2.57", "Hf35": "F174 1.87, F149 2.04, F161 2.04, F155 2.13, F139 2.15, F75 2.17, F152 2.21", "Hf32": "F170 2.03, F152 2.04, F79 2.04, F80 2.07, F73 2.10, F154 2.11, F142 2.14", "F149": "Hf35 2.04, Hf20 2.21", "Hf20": "8 F at 1.90 to 2.27"}, "gap_eV": {"r²SCAN+rVV10": 6.05, "HSE06-D3(BJ)": 7.62}, "dipole_e_Å": 0.03, "positions_Å": "Hf9 4.80 12.93 17.19; Hf20 10.87 8.55 17.15; Hf32 4.08 8.89 16.50; Hf35 7.25 6.85 17.81; F75 7.18 8.93 17.17; F149 9.14 7.55 18.10; F170 4.79 10.53 17.47"}, {"state": "HfF(acac)₃", "formula": "HfC₁₅H₂₁O₆F", "bonded_neighbours_Å": {"Hf1": "F2 1.92, O37 2.12, O23 2.13, O9 2.13, O3 2.17, O31 2.17, O17 2.17"}, "bader_charges_e": {"Hf1": 2.8, "F2": -0.72, "O3": -1.25, "O9": -1.24, "O17": -1.25, "O23": -1.24, "O31": -1.25, "O37": -1.24}, "homo_lumo_gap_eV": {"r²SCAN+rVV10": 3.6, "HSE06-D3(BJ)": 4.42}, "positions_Å": "Hf1 10.85 9.88 10.93; F2 11.83 8.26 10.60; O3 9.52 10.48 12.54; C4 8.29 10.26 12.78; C5 7.68 11.11 13.86; C6 7.52 9.30 12.13; C7 8.06 8.43 11.17; C8 7.21 7.37 10.55; O9 9.27 8.47 10.79; H10 8.25 10.99 14.78; H11 6.63 10.87 14.04; H12 7.76 12.16 13.56; H13 6.48 9.18 12.41; H14 7.17 7.54 9.47; H15 6.20 7.35 10.95; H16 7.68 6.40 10.70; O17 11.45 11.95 11.21; C18 11.90 12.60 12.21; C19 11.91 14.09 12.06; C20 12.37 12.01 13.38; C21 12.45 10.63 13.55; C22 13.02 10.04 14.80; O23 12.06 9.78 12.67; H24 12.35 14.60 12.91; H25 10.88 14.44 11.93; H26 12.45 14.36 11.15; H27 12.74 12.65 14.17; H28 13.38 10.80 15.49; H29 13.83 9.36 14.54; H30 12.25 9.44 15.29; O31 9.31 10.92 9.80; C32 9.34 11.73 8.82; C33 8.06 12.45 8.54; C34 10.47 11.94 8.03; C35 11.66 11.24 8.21; C36 12.82 11.47 7.29; O37 11.84 10.38 9.12; H38 7.26 11.72 8.38; H39 8.13 13.10 7.67; H40 7.78 13.04 9.41; H41 10.39 12.64 7.21; H42 13.11 10.51 6.84; H43 13.67 11.81 7.87; H44 12.60 12.19 6.50"}, {"state": "HfF₄", "formula": "HfF₄", "bonded_neighbours_Å": {"Hf1": "F5 1.89, F2 1.89, F4 1.89, F3 1.89"}, "bader_charges_e": {"Hf1": 2.78, "F5": -0.69}}, {"state": "Sn(acac)₂", "formula": "SnC₁₀H₁₄O₄", "bonded_neighbours_Å": {"Sn1": "O8 2.15, O22 2.15, O2 2.26, O16 2.26"}, "bader_charges_e": {"Sn1": 1.45, "O22": -1.25}}, {"state": "SnF(acac)", "formula": "SnC₅H₇O₂F", "bonded_neighbours_Å": {"Sn1": "F2 1.96, O9 2.13, O3 2.13"}, "bader_charges_e": {"Sn1": 1.44, "F2": -0.76, "O9": -1.25}}]}, "run_times": ["r²SCAN+rVV10 relaxation in our DFT code, with the learned potential PET-MAD choosing the steps, 20 runs (190 to 234 atoms): 114 to 1,112 s each on 16 vCPUs (AMD EPYC, AMD EPYC 9755, Intel Xeon).", "r²SCAN+rVV10 single point in our DFT code, with a search for lower electronic states, 20 runs (190 to 234 atoms): 252 to 1,280 s each on 16 vCPUs (AMD EPYC, AMD EPYC 9755, Intel Xeon).", "search for low forms with the learned potential PET-MAD and D3(BJ), 10 runs (190 to 234 atoms): 4,621 to 9,752 s each on 16 vCPUs (AMD EPYC).", "rev-vdW-DF2 single point in our DFT code, with a search for lower electronic states, 5 runs (190 to 234 atoms): 109 to 400 s each on 16 vCPUs (AMD EPYC, AMD EPYC 9755, Intel Xeon).", "RPBE single point in our DFT code, with a search for lower electronic states, 5 runs (190 to 234 atoms): 140 to 317 s each on 16 vCPUs (AMD EPYC 9755, Intel Xeon).", "HSE06-D3(BJ) single point in our DFT code, with a search for lower electronic states (195 atoms): 31 s on one H200.", "ωB97M-V single point in our DFT code, with a search for lower electronic states (195 atoms): 111 s on one H200.", "HSE06-D3(BJ) single point in our DFT code, with a search for lower electronic states, 4 runs (190 to 234 atoms): 33 to 46 s each on one H100.", "ωB97M-V single point in our DFT code, with a search for lower electronic states, 4 runs (190 to 234 atoms): 108 to 128 s each on one H100.", "search for a molecule's low forms with the learned potential OrbMol-v2, 6 runs (2 to 44 atoms): 16 to 932 s each on 8 vCPUs (AMD EPYC, Intel Xeon).", "r²SCAN+rVV10 relaxation of a molecule in our DFT code, with the learned potential OrbMol-v2 choosing the steps, 6 runs (2 to 44 atoms): 12 to 823 s each on 16 vCPUs (AMD EPYC).", "r²SCAN+rVV10 single point of a molecule in our DFT code, with a search for lower electronic states, 4 runs (2 to 16 atoms): 32 to 57 s each on 8 vCPUs (AMD EPYC).", "rev-vdW-DF2 single point of a molecule in our DFT code, with a search for lower electronic states, 4 runs (2 to 16 atoms): 18 to 34 s each on 8 vCPUs (AMD EPYC).", "RPBE single point of a molecule in our DFT code, with a search for lower electronic states, 4 runs (2 to 16 atoms): 9 to 20 s each on 8 vCPUs (AMD EPYC).", "HSE06-D3(BJ) single point of a molecule in our DFT code, with a search for lower electronic states, 4 runs (5 to 29 atoms): 11 to 19 s each on one H200.", "ωB97M-V single point of a molecule in our DFT code, with a search for lower electronic states, 4 runs (15 to 44 atoms): 21 to 35 s each on one H200.", "HSE06-D3(BJ) single point of a molecule in our DFT code, with a search for lower electronic states (2 atoms): 19 s on 8 vCPUs (AMD EPYC).", "ωB97M-V single point of a molecule in our DFT code, with a search for lower electronic states (2 atoms): 66 s on 8 vCPUs (AMD EPYC).", "r²SCAN+rVV10 single point of a molecule in our DFT code, with a search for lower electronic states, 2 runs (29 to 44 atoms): 47 to 96 s each on 16 vCPUs (AMD EPYC).", "rev-vdW-DF2 single point of a molecule in our DFT code, with a search for lower electronic states, 2 runs (29 to 44 atoms): 32 to 54 s each on 16 vCPUs (AMD EPYC).", "RPBE single point of a molecule in our DFT code, with a search for lower electronic states, 2 runs (29 to 44 atoms): 17 to 41 s each on 16 vCPUs (AMD EPYC).", "HSE06-D3(BJ) single point of a molecule in our DFT code, with a search for lower electronic states (44 atoms): 18 s on one H100.", "ωB97M-V single point of a molecule in our DFT code, with a search for lower electronic states (5 atoms): 17 s on one H100.", "r²SCAN+rVV10 single point of the bulk crystal in our DFT code, with a search for lower electronic states (30 atoms): 32 s on 16 vCPUs (AMD EPYC).", "rev-vdW-DF2 single point of the bulk crystal in our DFT code, with a search for lower electronic states (30 atoms): 13 s on 16 vCPUs (AMD EPYC).", "RPBE single point of the bulk crystal in our DFT code, with a search for lower electronic states (30 atoms): 12 s on 16 vCPUs (AMD EPYC).", "HSE06-D3(BJ) single point of the bulk crystal in our DFT code, with a search for lower electronic states (30 atoms): 26 s on one H200.", "ωB97M-V single point of the bulk crystal in our DFT code, with a search for lower electronic states (30 atoms): 43 s on one H200."]}